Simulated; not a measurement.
{"formula": "Bi4Ti3O12", "space_group": "Aea2", "property": "band gap under pressure", "method": {"name": "r²SCAN, from cells of slightly less and more volume with the shape and atoms relaxed, at 0 K", "program": "dft", "known_error": "In our tests of r²SCAN on nine mostly stiff crystals without moments, the gap's dE/d ln V was on average 1.0 eV from the measured one and its dE/dP 7 meV per GPa, though a soft crystal's error per GPa can be many times that."}, "notes": ["The slopes leave out spin–orbit coupling, which can change them.", "The remaining notes are on the crystal's structure and ground state.", "A crystal with this formula and space group has been made, but this one began from another, predicted structure, and needn't have the same arrangement of atoms.", "With spin–orbit coupling a gap in r²SCAN is usually too narrow, so it needn't be nearer the real one than the gap without."], "caution": "The crystal's structure or ground state is in some doubt; see the notes after the results.", "values": {"gap_slope_with_pressure_meV_per_GPa": -13.8, "gap_slope_with_log_volume_eV": 1.05, "least_direct_gap_slope_with_log_volume_eV": 2.03, "hydrostatic_bulk_modulus_GPa": 76.2}, "structure": {"cell": {"a": 33.125, "b": 5.444, "c": 5.53}, "sites": [["Bi", "8b", 0.0666, 0.0441, 0], ["Bi", "8b", 0.2118, 0.5064, 0.4657], ["Ti", "4a", 0, 0, 0.5583], ["Ti", "8b", 0.1281, 0.0224, 0.5563], ["O", "8b", 0.0044, 0.2405, 0.8503], ["O", "8b", 0.0589, 0.4882, 0.1072], ["O", "8b", 0.1158, 0.2561, 0.8342], ["O", "8b", 0.1177, 0.2716, 0.3359], ["O", "8b", 0.1814, 0.018, 0.5745], ["O", "8b", 0.2499, 0.2591, 0.259]], "relaxed_in": "r²SCAN", "starting_structure": "a calculated one from the Alexandria database"}, "ground_state": {"method": "r²SCAN", "program": "dft", "energy_above_hull_meV_per_atom": 14, "band_gap_eV": 2.96, "band_gap_with_spin_orbit_eV": 2.64, "magnetic_order": "none"}, "notes_on_the_results": {"notes": ["With 2% less and more volume (steps of 0.02 in ln V), and the shape and atoms relaxed, the pressure changes by +1.64 and −1.41 GPa, which is a bulk modulus of 76.2 GPa. Each 1% of volume changes a by 0.34%, b by 0.24% and c by 0.41%.", "The r²SCAN gap changes by −18 meV when squeezed and by +24 meV when stretched, so dE/d ln V is 1.05 eV and dE/dP is −13.8 meV per GPa.", "The least direct gap changes by −37 meV when squeezed and by +44 meV when stretched, so its dE/d ln V is 2.03 eV and its dE/dP is −26.7 meV per GPa.", "The remaining notes are on the crystal's structure and ground state.", "The crystal lies 14 meV per atom above another structure of this formula, one from the Materials Project in space group Pc.", "The ground state's band edges weren't searched for again with spin–orbit coupling, so its gap with that may be too wide.", "Without spin–orbit coupling, a wide gap in r²SCAN of an oxide of Bi is typically within about 10% of the measured edge of absorption."]}, "run_times": {"this_property": ["r²SCAN relaxation in a fixed cell, 8 runs (38 atoms, 100 k-points): from 70 s (4 steps) to 2.9 min (8 steps) on 16 vCPUs (Intel Xeon), summing to 14 min.", "r²SCAN single point with band energies, 3 runs (38 atoms, bands at 31 k-points): from 21 s (36 k-points) to 29 s (32 k-points) on 16 vCPUs (Intel Xeon), summing to 74 s.", "Together these used 4.1 vCPU-hours."]}}